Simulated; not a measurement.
{"formula": "YAu", "space_group": "Cmcm", "property": "surface energy and work function", "of": {"face": "(0 0 1)", "termination": "YAu, with YAu at 2.32 Å beneath it as cut"}, "method": {"name": "r²SCAN on a slab", "program": "dft", "known_error": "In our r²SCAN tests, work functions were 0.2 eV too low on average and up to 0.7 (37 faces of 16 crystals), and five elements' mean surface energies within 21% of measurement; compounds' are untested."}, "notes": ["The surface stress is rough: in our test on one face of a metal, it went from 0.8 to 1.9 N/m with the mesh and the thickness.", "The cut breaks 19.5 Y–Au (3.03 Å) and 4.9 Au–Au (3.01 Å) bonds per nm², for the two new faces together.", "The slab is bare and stoichiometric. A learned potential (PET-OMat) chose its cut and starting positions, from which r²SCAN relaxed it. A reconstruction may have been missed, and no other thickness was tried.", "The values leave out spin–orbit coupling."], "structure": {"cell": {"a": 3.742, "b": 10.964, "c": 4.638}, "sites": [["Y", "4c", 0, 0.1383, 0.25], ["Au", "4c", 0, 0.4125, 0.25]], "relaxed_in": "r²SCAN", "starting_structure": "a calculated one from the Materials Project", "slab": {"atoms": 12, "thickness_A": 13.9, "surface_cell": {"a": 3.74, "b": 5.79, "gamma": 108.8}}}, "values": {"surface_energy_J_per_m2": 1.27, "work_function_eV": 3.41, "tensile_surface_stress_averaged_over_directions_N_per_m": 0.9, "outer_atoms_move_out_from_slab_middle_A": {"Y": -0.11, "Au": -0.08}}, "ground_state": {"method": "r²SCAN", "program": "dft", "energy_above_hull_meV_per_atom": 0, "magnetic_order": "none"}, "run_times": {"this_property": ["The learned potential PET-OMat, first guess at the structure, which DFT may not use (4 atoms): 8 s on 4 vCPUs (AMD EPYC).", "The learned potential PET-OMat, screening and relaxations of candidate slabs, 3 runs (at most 112 atoms): from 21 s (1 face) to 66 s (13 faces) on 16 vCPUs, summing to 2.1 min.", "r²SCAN relaxation in a fixed cell, 4 runs (cell with vacuum, 4 steps): from 16 s (12 atoms, 100 k-points) to 26 s (16 atoms, 56 k-points) on 16 vCPUs (AMD EPYC), summing to 82 s.", "r²SCAN single point, 4 runs (cell with vacuum): from 16 s (12 atoms, 180 k-points) to 25 s (16 atoms, 120 k-points) on 16 vCPUs (AMD EPYC), summing to 85 s.", "r²SCAN single point, 3 runs (4 atoms): from 31 s (3,150 k-points) to 37 s (2,160 k-points) on 4 vCPUs (AMD EPYC), summing to 1.7 min.", "Together these used 85 vCPU-minutes.", "These runs were for 4 cuts of its faces together."]}}